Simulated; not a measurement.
{"material": "amorphous Si₆₅H₃₅ at 1.802 g/cm³", "family": "covalent amorphous films", "design": {"base": "Si", "second": "H", "second_percent": 35, "third": null, "third_percent": 0, "fourth": null, "fourth_percent": 0, "packing": 84}, "nominal_atomic_percent": {"H": 35.0, "Si": 65.0}, "method": "One cell of this glass, which learned potentials quenched from the melt and DFT then relaxed. One cell's values scatter about the glass's. Springs hindered gas molecules from forming while it was hot, and where there is Si they also hinder any O from bonding to C or H. The density is an input. So fast a quench leaves far more dangling bonds than a real film has, and the composition may really crystallise or unmix. VASP then calculated the cells in r²SCAN+rVV10 at one k-point, without spin. A cell counts as relaxed if no force is over 0.15 eV/Å. A learned potential proposes how the ions follow a strain or a field, and directions in which it slides are pinned. That can leave one cell's modulus a fifth too high. The moduli are Voigt's averages, an upper bound. Neighbours are counted within 0.4 Å of the sum of their covalent radii but not across four-membered rings, and their means are over the atoms other than hydrogen. The mean bond length averages each kind of bond's median, and leaves out bonds to hydrogen. The formation energy is from the elements' crystals and molecules, whose runs had their own cutoff and k-meshes, with no correction. The electrons' responses are plain r²SCAN's. The spectrum is of independent electrons on a finer mesh, with the empty bands raised by HSE06's shift. The index is at 633 nm, from ε∞ in a finite field, with that spectrum's dispersion. A defect's absorption can pull a cell's index below √ε∞.", "check_against_measurements": {"summary": "Against measurements on deposited films, at their measured densities, this method's mean error, and its root-mean-square error in a change, were: Young's modulus 15% high and 31% (9 cases, and 4 with no value); index 31% high and 76% (10 cases, and 7 with no value); dielectric constant κ 4% low and 23% (13 cases, and 1 with no value). Over amorphous materials of all sorts, they were 1% high and 2% for 50 bond lengths, and 1% high and 13% for 53 coordination numbers. The index did no better than predicting no change. No formation energy or thermal conductivity was compared.", "properties": {"Young's modulus": {"bar": "missed, with an error in a change of 31%, against a bar of 22% and 143% for predicting no change", "least_change_taken_as_resolved": "37%"}, "dielectric constant κ": {"bar": "missed, with an error in a change of 23%, against a bar of 15% and 40% for predicting no change", "least_change_taken_as_resolved": "27%"}, "mean bond length": {"bar": "missed, with an error in a change of 2.7% among films, against a bar of 2% and 22% for predicting no change", "least_change_taken_as_resolved": "4%"}, "mean coordination number": {"bar": "missed, with an error in a change of 13% (15% among films), against a bar of 10% and 69% for predicting no change", "least_change_taken_as_resolved": "17%"}}, "failed": {"refractive index": "an error in a change of 76%, against a bar of 3.5% and 18% for predicting no change"}}, "atoms_in_the_cell": {"H": 46, "Si": 85}, "density_g_per_cm3": 1.802, "youngs_modulus_gpa": 55.542, "mean_coordination": 3.976, "mean_bond_length_angstrom": 2.36, "formation_energy_ev_per_atom": 0.207, "pressure_gpa": -1.062, "bulk_modulus_gpa": 33.596, "shear_modulus_gpa": 22.68, "hse06_gap_between_levels_at_gamma_ev": 0.227, "failures": ["It gave no response to a field. Its gap in r²SCAN is under 0.25 eV, which is too narrow for a finite field."], "structure_from_the_learned_potential": {"cubic_cell_side_angstrom": 13.089, "positions_angstrom": {"H": [[11.379, 12.152, 0.939], [1.38, 4.152, 12.346], [3.69, 0.034, 11.527], [0.944, 9.787, 2.712], [11.85, 1.19, 7.781], [1.727, 6.902, 4.705], [2.841, 8.024, 7.975], [8.497, 4.93, 9.94], [11.78, 0.6, 12.653], [1.253, 4.974, 10.105], [10.741, 1.503, 2.736], [11.58, 10.668, 6.885], [6.725, 6.046, 10.075], [2.878, 11.808, 3.293], [11.757, 9.752, 11.912], [3.031, 0.365, 9.273], [11.788, 12.627, 5.831], [1.28, 7.233, 8.139], [7.501, 9.641, 12.395], [12.2, 3.8, 9.973], [6.508, 1.279, 12.731], [2.352, 9.447, 0.805], [0.556, 11.337, 5.215], [8.329, 7.573, 11.739], [3.972, 6.899, 11.952], [7.796, 9.784, 8.053], [4.547, 5.011, 12.907], [12.287, 5.568, 11.641], [0.333, 4.191, 1.791], [0.655, 2.013, 1.07], [7.796, 11.888, 12.76], [4.72, 3.881, 9.94], [12.306, 8.174, 10.203], [6.339, 6.124, 12.686], [9.102, 13.057, 11.742], [1.98, 0.136, 1.657], [3.091, 5.19, 8.894], [11.586, 3.513, 1.045], [2.892, 7.651, 2.281], [1.577, 9.545, 10.945], [4.76, 12.857, 1.47], [1.217, 0.828, 11.037], [10.669, 2.983, 8.353], [1.26, 11.924, 9.877], [9.117, 11.124, 9.406], [0.632, 7.406, 0.681]], "Si": [[10.554, 9.444, 12.736], [0.347, 1.251, 4.132], [10.167, 12.137, 9.059], [0.362, 1.892, 10.42], [8.679, 6.852, 1.69], [9.299, 7.322, 6.32], [8.643, 3.633, 6.275], [6.171, 8.041, 4.189], [9.61, 1.608, 5.604], [2.843, 11.762, 7.187], [4.048, 0.772, 10.279], [7.249, 4.62, 4.557], [6.922, 10.359, 2.193], [1.379, 1.954, 6.182], [8.33, 0.292, 4.182], [12.994, 5.189, 2.807], [0.871, 12.043, 8.443], [8.765, 4.704, 2.668], [11.265, 2.152, 3.985], [5.47, 9.072, 0.849], [8.159, 8.604, 3.111], [3.337, 9.001, 1.827], [9.597, 7.671, 8.644], [1.498, 4.313, 6.306], [5.005, 0.93, 4.546], [10.429, 5.249, 5.858], [12.473, 5.169, 7.061], [1.791, 5.286, 4.227], [6.075, 10.817, 10.055], [6.454, 12.385, 5.457], [4.801, 2.912, 7.218], [8.748, 11.43, 5.367], [5.316, 3.261, 4.93], [12.94, 8.936, 3.275], [11.754, 8.565, 8.872], [7.012, 0.342, 7.528], [1.638, 1.526, 2.071], [6.222, 0.054, 9.714], [11.342, 4.219, 8.842], [3.802, 3.049, 10.763], [7.65, 8.992, 9.323], [8.559, 9.039, 11.537], [4.651, 3.531, 12.839], [12.55, 12.172, 4.635], [5.243, 0.958, 2.242], [11.979, 10.811, 8.319], [3.542, 4.868, 7.52], [0.022, 7.383, 7.361], [3.745, 2.729, 1.783], [7.582, 1.948, 10.193], [6.85, 2.709, 12.423], [5.207, 6.636, 7.302], [6.481, 6.911, 0.848], [9.634, 0.765, 10.599], [9.26, 12.903, 7.102], [12.659, 7.205, 1.712], [3.968, 8.63, 7.217], [8.52, 2.985, 1.012], [7.664, 0.973, 2.035], [10.909, 4.454, 3.699], [8.183, 11.991, 1.105], [11.213, 10.479, 3.527], [0.857, 8.329, 5.336], [7.038, 6.652, 5.819], [4.168, 10.482, 8.691], [10.379, 11.124, 1.348], [3.433, 10.47, 3.643], [10.831, 5.571, 11.979], [10.649, 7.263, 0.498], [11.465, 1.687, 11.676], [3.904, 4.482, 3.406], [5.671, 10.455, 4.179], [9.799, 5.65, 9.855], [1.599, 3.786, 10.919], [4.41, 7.892, 10.93], [7.078, 2.686, 7.915], [0.21, 1.185, 8.134], [3.491, 0.932, 6.379], [9.551, 9.307, 4.825], [2.625, 9.827, 5.71], [6.036, 7.191, 9.423], [5.513, 6.159, 2.871], [3.009, 9.648, 10.543], [10.614, 3.417, 13.015], [4.879, 10.042, 11.899]]}}, "structure_relaxed_by_dft": {"cubic_cell_side_angstrom": 13.089, "positions_angstrom": {"H": [[11.253, 12.274, 0.628], [1.511, 4.163, 12.333], [3.769, 0.056, 11.42], [0.728, 9.787, 2.893], [11.802, 1.217, 7.834], [2.058, 6.738, 4.442], [2.789, 7.965, 8.038], [8.517, 4.878, 10.079], [11.869, 0.607, 12.594], [1.313, 5.048, 10.099], [10.836, 1.517, 2.65], [11.628, 10.59, 6.938], [6.669, 6.024, 10.118], [3.016, 11.777, 3.287], [11.675, 9.733, 11.912], [3.06, 0.405, 9.161], [12.456, 12.45, 5.871], [1.213, 7.293, 8.223], [7.459, 9.565, 12.529], [12.226, 3.809, 10.003], [6.492, 1.197, 12.721], [2.32, 9.383, 0.949], [1.051, 11.518, 4.502], [8.329, 7.513, 11.794], [3.857, 6.901, 11.983], [7.72, 9.594, 7.946], [4.616, 4.99, 12.782], [12.355, 5.541, 11.732], [0.193, 4.399, 1.661], [0.614, 2.133, 1.008], [7.666, 11.883, 12.743], [4.799, 3.895, 9.859], [12.299, 8.159, 10.329], [6.307, 6.152, 12.7], [9.163, 13.042, 11.761], [1.852, 0.18, 1.634], [3.11, 5.159, 8.898], [11.594, 3.396, 1.102], [3.019, 7.566, 2.368], [1.493, 9.644, 10.908], [4.745, 12.831, 1.352], [1.28, 0.881, 11.025], [10.643, 3.001, 8.412], [1.256, 11.985, 9.921], [9.106, 11.106, 9.367], [0.486, 7.719, 0.974]], "Si": [[10.474, 9.459, 12.754], [0.434, 1.498, 4.092], [10.169, 12.116, 9.045], [0.418, 1.941, 10.402], [8.649, 6.794, 1.701], [9.204, 7.188, 6.512], [8.655, 3.541, 6.237], [6.29, 8.058, 4.275], [9.653, 1.543, 5.527], [2.825, 11.778, 7.195], [4.112, 0.774, 10.152], [7.217, 4.547, 4.532], [6.951, 10.291, 2.245], [1.351, 2.043, 6.222], [8.259, 0.161, 4.219], [12.934, 5.268, 2.821], [0.868, 12.065, 8.483], [8.736, 4.654, 2.662], [11.285, 2.165, 3.93], [5.472, 9.052, 0.88], [8.269, 8.569, 3.116], [3.367, 8.948, 1.919], [9.569, 7.643, 8.799], [1.505, 4.384, 6.307], [4.81, 0.938, 4.456], [10.413, 5.19, 5.905], [12.467, 5.197, 7.096], [1.796, 5.275, 4.167], [6.013, 10.779, 10.063], [6.332, 12.551, 5.334], [4.813, 2.881, 7.121], [9.494, 11.365, 5.072], [5.26, 3.221, 4.814], [12.639, 9.103, 3.531], [11.706, 8.554, 9.017], [7.117, 0.193, 7.398], [1.629, 1.619, 1.974], [6.275, 13.068, 9.593], [11.334, 4.231, 8.895], [3.863, 3.052, 10.653], [7.554, 9.01, 9.357], [8.47, 8.994, 11.588], [4.698, 3.508, 12.739], [12.917, 12.364, 4.45], [5.192, 0.917, 2.17], [11.996, 10.785, 8.382], [3.552, 4.853, 7.514], [13.04, 7.43, 7.435], [3.755, 2.712, 1.654], [7.61, 1.876, 10.155], [6.868, 2.62, 12.381], [5.163, 6.634, 7.325], [6.448, 6.877, 0.902], [9.672, 0.739, 10.589], [9.416, 12.8, 6.973], [12.483, 7.363, 1.935], [3.883, 8.604, 7.244], [8.521, 2.926, 0.996], [7.635, 0.937, 2.079], [10.877, 4.463, 3.711], [8.1, 11.977, 1.083], [11.212, 11.001, 3.49], [0.612, 8.6, 5.552], [7.011, 6.554, 5.878], [4.114, 10.453, 8.689], [10.346, 11.26, 1.244], [3.51, 10.436, 3.717], [10.897, 5.547, 12.073], [10.605, 7.28, 0.543], [11.516, 1.697, 11.631], [3.86, 4.425, 3.301], [5.771, 10.447, 4.287], [9.807, 5.625, 9.98], [1.668, 3.836, 10.882], [4.315, 7.871, 10.945], [7.11, 2.552, 7.841], [0.172, 1.196, 8.138], [3.42, 0.945, 6.359], [8.804, 9.141, 5.262], [2.559, 9.844, 5.745], [5.985, 7.183, 9.469], [5.561, 6.077, 2.973], [2.947, 9.661, 10.571], [10.644, 3.365, 13.047], [4.829, 10.004, 11.936]]}}, "run_times": ["melt and quenches on learned NEPs in LAMMPS, and an anneal on PET-MAD-S 1.6, 6 runs (131 to 132 atoms): 7,900 to 14,674 s each on 4 vCPUs (AMD EPYC).", "r²SCAN+rVV10 relaxation in VASP, 5 runs (131 to 132 atoms): 309 to 1,299 s each on 16 vCPUs (AMD EPYC).", "r²SCAN response to a field in VASP, with no result, 2 runs: 56 to 84 s each on 16 vCPUs (AMD EPYC).", "r²SCAN+rVV10 elastic constants in VASP, 5 runs (131 to 132 atoms): 630 to 1,256 s each on 16 vCPUs (AMD EPYC, Intel Xeon).", "HSE06 levels in VASP, 4 runs (131 to 132 atoms): 69 to 511 s each on 16 vCPUs (AMD EPYC).", "r²SCAN optical spectrum in VASP, 4 runs (131 to 132 atoms): 286 to 590 s each on 16 vCPUs (AMD EPYC).", "r²SCAN response to a field in VASP, 2 runs (131 to 132 atoms): 1,019 to 1,522 s each on 16 vCPUs (AMD EPYC).", "r²SCAN+rVV10 force constants in VASP, 2 runs (131 to 132 atoms): 576 to 624 s each on 16 vCPUs (AMD EPYC).", "r²SCAN response to a field in VASP (again, by damped steps, as the Born charges had missed their sum rule) (132 atoms): 4,762 s on 16 vCPUs (AMD EPYC)."]}